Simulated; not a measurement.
{"formula": "ZnGa2S4", "space_group": "I-4", "property": "relaxed structure and ground state", "method": {"name": "vdW-DF2", "program": "VASP 6.6.1", "in_general": "The crystal is relaxed with density functional theory in VASP, a plane-wave PAW code, using vdW-DF2, a nonlocal van der Waals functional, with spin. DFT starts from a learned potential's guess (PET-MAD or PET-OMat) where that lies near the starting structure, and from the starting structure too where the guess goes far. A few collinear magnetic orders are tried wherever a moment survives, and the relaxation keeps the starting symmetry unless such an order lowers it. All this is at 0 K, for perfectly ordered crystals, without zero-point energy, spin–orbit coupling or a Hubbard U. VASP gives the energies, forces and stresses, and our own optimiser moves the atoms and the cell, with the stress corrected for the finite cutoff."}, "values": {"volume_Å3_per_atom": 22.98, "density_g_per_cm3": 3.44, "formation_energy_eV_per_atom": -0.796, "band_gap_eV": 1.76, "least_direct_gap_eV": 1.76, "magnetic_order": "none"}, "structure": {"cell": {"a": 5.477, "c": 10.728}, "sites": [["Zn", "2a", 0, 0, 0], ["Ga", "2b", 0, 0, 0.5], ["Ga", "2c", 0, 0.5, 0.25], ["S", "8g", 0.239, 0.2517, 0.631]], "relaxed_in": "vdW-DF2", "starting_structure": "a calculated one from the Materials Project", "before_relaxation": {"space_group": "I-4", "cell": {"a": 5.309, "c": 10.415}, "sites": [["Zn", "2a", 0, 0, 0], ["Ga", "2b", 0, 0, 0.5], ["Ga", "2c", 0, 0.5, 0.25], ["S", "8g", 0.2409, 0.2506, 0.6301]]}}, "notes_on_the_results": {"notes": ["Relaxed ZnGa₂S₄: space group I-4, 7 atoms in the primitive cell, 22.98 Å³ per atom, 3.44 g/cm³", "Neighbours: Zn has 4 S at 2.42 Å [ZnS₄ tetrahedron]. Ga1 has 4 S at 2.36 Å [GaS₄ tetrahedron]. Ga2 has 4 S at 2.36 Å [GaS₄ tetrahedron, angles 107 to 115°]. S has 2 Ga at 2.36 Å and 1 Zn at 2.42 Å. The shortest Zn–Ga distance is 3.83 Å and Ga–Ga 3.83 Å.", "Formation energy: −0.796 eV per atom, from hcp Zn (space group P6_3/mmc), α-Ga (space group Cmce) and orthorhombic S₈ (space group Fddd).", "Magnetism: no moments survive from a start with parallel spins.", "Band gap (vdW-DF2): 1.76 eV, direct, at Γ."]}, "run_times": {"this_calculation": ["VASP, vdW-DF2 single point, 2 runs (7 atoms): 25 s (32 k-points, spin-polarised, light settings) and 37 s (128 k-points) on 16 vCPUs (AMD EPYC).", "The learned potential PET-OMat, finite-difference Hessian to precondition DFT's relaxation (7 atoms): 14 s on 4 vCPUs (AMD EPYC).", "VASP, vdW-DF2 relaxation (7 atoms, 32 k-points, 3 steps): 48 s on 16 vCPUs (AMD EPYC).", "VASP, vdW-DF2 single point with band energies (7 atoms, 75 k-points, bands at 108 k-points): 67 s on 16 vCPUs (AMD EPYC).", "Together these used 48 vCPU-minutes."]}}